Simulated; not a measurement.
{"formula": "InSb2Te", "space_group": "C2/m", "property": "Bader charges", "method": {"name": "r²SCAN+rVV10, with Bader's analysis of the density", "program": "our DFT code", "known_error": "In our tests on over 100 crystals, our DFT code's and VASP's mean charges of an element differed by 0.01 e in the median, and by about 0.3 e at most, in perchlorates, where our DFT code's match a calculation with all the electrons."}, "notes": ["A Bader charge is not an oxidation state: in a salt it's usually smaller, and in an alloy it also counts how the atoms share the space.", "Our own script averages the atoms' charges, and gives any maximum of the density on a bond between two like atoms of a non-metal or metalloid to those atoms.", "Electrons between the atoms, as in an electride, count as an atom's unless the density has a maximum there.", "The values leave out spin–orbit coupling."], "structure": {"cell": {"a": 12.86, "b": 4.335, "c": 4.453, "beta": 107.43}, "sites": [["In", "2a", 0, 0, 0], ["Sb", "4i", 0.2428, 0, 0.2114], ["Te", "2d", 0, 0.5, 0.5]], "relaxed_in": "r²SCAN+rVV10", "starting_structure": "a calculated one from the Alexandria database"}, "values": {"mean_charges_e": {"In": 0.58, "Sb": -0.02, "Te": -0.54}, "mean_basin_volumes_Å3": {"In": 23.0, "Sb": 30.2, "Te": 35.1}}, "ground_state": {"method": "r²SCAN+rVV10", "program": "our DFT code", "energy_above_hull_meV_per_atom": 90, "magnetic_order": "none"}, "run_times": {"this_property": ["Our DFT code, r²SCAN+rVV10 single point with Bader charges (4 atoms, 1,944 k-points): 11 s on 16 vCPUs (AMD EPYC)."]}}